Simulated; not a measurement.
{"formula": "MnRh5In4", "space_group": "P4/mmm", "property": "magnetic ground state among collinear orders", "method": {"name": "r²SCAN", "program": "dft", "known_error": "On metals of V to Ni other than oxides and halides in our tests, it told rightly whether a magnet has a net moment or is an antiferromagnet in 82 of 96, made strong magnets' net moments 14% too large on average, and gave moments to 13 of 22 that have no magnetic order. Its competing phases and elements may have used any of our builds. Put on one zero, their energies agreed within 0.13 meV per atom in nine of ten, but about one magnetic run in fifty ended in another state."}, "notes": ["The moments are spins alone, and a site's is that within a sphere whose radius is about 0.4 of its atom's shortest bond.", "A label such as Rh2 counts that element's sites, in the structure's order.", "The polarisation is averaged over about 0.1 eV.", "Moments that are too large can reverse the polarisation's sign, as they do in iron.", "In our tests r²SCAN made most magnetic metals' net moments too large, a few by over half. A weak moment can be several times too large, and even a large one may not be real."], "caution": "Some of these results are doubtful; see the notes after them.", "structure": {"cell": {"a": 3.179, "c": 15.816}, "sites": [["Mn", "1a", 0, 0, 0], ["Rh", "1d", 0.5, 0.5, 0.5], ["Rh", "2h", 0.5, 0.5, 0.0937], ["Rh", "2h", 0.5, 0.5, 0.2967], ["In", "2g", 0, 0, 0.192], ["In", "2g", 0, 0, 0.3976]], "relaxed_in": "r²SCAN", "starting_structure": "a calculated one from the Alexandria database"}, "values": {"magnetic_order": "ferromagnetic", "kind_of_order_is_decided_in_this_method": true, "net_moment_μB_per_formula_unit": 4.72, "magnetisation_T": 0.34, "site_moments_μB": {"Mn": 4.04, "Rh2": 0.35}, "spin_polarisation_at_fermi_level_percent": 10, "list_of_orders": [{"order": "parallel spins", "energy_meV_per_magnetic_atom": 0}, {"order": "spins opposed in none of the Mn–Mn pairs at 3.18 Å, none at 4.50 Å and all at 15.82 Å", "energy_meV_per_magnetic_atom": 11.0}, {"order": "spins opposed in 1/4 of the Mn–Mn pairs at 3.18 Å, half at 4.50 Å and none at 15.82 Å", "energy_meV_per_magnetic_atom": 32}, {"order": "spins opposed in half of the Mn–Mn pairs at 3.18 Å, half at 4.50 Å and none at 15.82 Å", "energy_meV_per_magnetic_atom": 47}, {"order": "spins opposed in all of the Mn–Mn pairs at 3.18 Å, none at 4.50 Å and none at 15.82 Å", "energy_meV_per_magnetic_atom": 86}]}, "ground_state": {"method": "r²SCAN", "program": "dft", "energy_above_hull_meV_per_atom": 17}, "notes_on_the_results": {"notes": ["By their coarse meshes of k-points, the list's energies can be several meV off.", "This is the lowest state found from nine collinear starts. The list's distances and energies, per Mn, are from rougher runs with fewer k-points, on the structure relaxed from parallel spins. With the full k-points, and relaxed only where that promised a gain, the best other state lies 4.3 meV per Mn higher. The list leaves out further states, from +57 up."]}}